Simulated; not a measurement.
{"formula": "Ba2ScO3Cl", "space_group": "P4/nmm", "property": "Bader charges", "method": {"name": "r²SCAN, with Bader's analysis of the density", "program": "our DFT code", "known_error": "In our tests on over 100 crystals, our DFT code's and VASP's mean charges of an element differed by 0.01 e in the median, and by about 0.3 e at most, in perchlorates, where our DFT code's match a calculation with all the electrons."}, "notes": ["A Bader charge is not an oxidation state: in a salt it's usually smaller, and in an alloy it also counts how the atoms share the space.", "Our own script averages the atoms' charges, and gives any maximum of the density on a bond between two like atoms of a non-metal or metalloid to those atoms.", "The remaining notes are on the crystal's structure and ground state.", "The gap in r²SCAN is typically 20 to 30% too narrow, by our tests."], "values": {"mean_charges_e": {"Ba": 1.54, "Sc": 2.01, "O": -1.43, "Cl": -0.82}, "mean_basin_volumes_Å3": {"Ba": 23.8, "Sc": 8.8, "O": 15.2, "Cl": 29.4}}, "structure": {"origin_choice": 2, "cell": {"a": 4.201, "c": 14.888}, "sites": [["Ba", "2c", 0.25, 0.25, 0.0962], ["Ba", "2c", 0.25, 0.25, 0.349], ["Sc", "2c", 0.25, 0.25, 0.7874], ["O", "2c", 0.25, 0.25, 0.9195], ["O", "4f", 0.75, 0.25, 0.2333], ["Cl", "2c", 0.25, 0.25, 0.577]], "relaxed_in": "r²SCAN", "starting_structure": "a calculated one from the Open Quantum Materials Database"}, "ground_state": {"method": "r²SCAN", "program": "our DFT code", "energy_above_hull_meV_per_atom": 0, "magnetic_order": "none"}, "run_times": {"this_property": ["Our DFT code, r²SCAN single point with Bader charges (14 atoms, 243 k-points): 23 s on 4 vCPUs (Intel Xeon)."]}}